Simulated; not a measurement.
{"series": "Core levels of the products of the adsorption of H2O2 on Si(100)", "what_changes": "how the surface is ended", "about": "These values are gathered from the members' own records, and the series may have further members that aren't given here. A pair of members is compared in the methods that have both. The methods disagree on it if two put it in opposite orders, each by more than any stated margin, and it's otherwise too close to tell if one is within that margin. Signs are counted likewise. A percentage is null where the mean size is within the margin. Agreement between methods doesn't show that they're right.", "quantities": [{"quantity": "O 1s binding energy from the clean face's vacuum level, in eV", "methods_and_checks": ["Plane-wave PAW DFT in VASP 6.6.1, as the difference of total energies with and without a core hole, corrected on a surface for the hole's periodic images. Each functional takes the same structure, which r²SCAN+rVV10 in our DFT code relaxed, mostly from a learned potential's proposal. Each element's binding energies are tied to one measured line, so the functionals' agreement on their size shows little, and it's their changes between members that test them. The runs have a frozen core, and on our test molecules r²SCAN's 2p shifts of Al, Si, P and S were on average 6 to 7% larger than all-electron PySCF's, by up to 0.6 eV, and some metals' were off by as large a share or more. A small shift whose initial- and final-state parts nearly cancel can be off by a larger one. A member with unlike atoms of an element gives the sort that its note names. Unless the quantity names an element, that atom can be of another element from one member to the next, as the one that binds comes first. Outside metals each face has its own zero, its vacuum level, so a change of binding energy between faces includes that of their potentials, and spectra wouldn't show it as it stands. Members can differ in their site and coverage, and their own records have the known errors."], "members": [{"member": "bare Si(100), with buckled dimers (p(2×2))", "note": "1s of O in OH, bonded to H, and to Si of the surface", "r²SCAN": 537.07, "HSE06": 536.99, "PBEsol": 537.01}, {"member": "Si(100)-(2×1), with one Cl on each dimer atom", "note": "1s of O, bonded to 2 Si of the surface", "r²SCAN": 537.01, "HSE06": 536.97, "PBEsol": 536.98}, {"member": "Si(100)-(2×1), with one F on each dimer atom", "note": "1s of O in OH, bonded to H, and to Si of the surface; the mean of 1 at 537.84 and 1 at 539.27 in r²SCAN", "r²SCAN": 538.55, "HSE06": 538.56, "PBEsol": 538.48}, {"member": "Si(100)-(2×1), with one H on each dimer atom", "note": "1s of O, bonded to 2 Si of the surface", "r²SCAN": 536.19, "HSE06": 536.1, "PBEsol": 536.23}, {"member": "Si(100)-(2×1), with one NH₂ and one H on each dimer, and every NH₂ on the same side of the row", "note": "1s of O, bonded to 2 Si of the surface", "r²SCAN": 535.52, "HSE06": 535.47, "PBEsol": 535.55}, {"member": "Si(100)-(2×1), with one OH and one H on each dimer, and every OH on the same side of the row", "note": "1s of O in OH, bonded to H, and to Si of the surface; the mean of 1 at 536.62 and 1 at 537.26 in r²SCAN", "r²SCAN": 536.94, "HSE06": 536.89, "PBEsol": 536.91}], "agreement": {"margin": 0.1, "all methods": {"on_each_member's_sign": {"agree": 6, "disagree": 0}, "on_each_pair's_order": {"agree": 12, "disagree": 0, "too_close_to_tell": 3}}, "HSE06 against r²SCAN": {"on_each_member's_sign": {"agree": 6, "disagree": 0}, "on_each_pair's_order": {"agree": 12, "disagree": 0, "too_close_to_tell": 3}, "mean_difference": -0.05, "mean_absolute_difference_as_percent_of_the_mean_size": 0.0, "mean_absolute_difference_in_changes_between_members_as_percent_of_their_mean_size": 3.5}, "PBEsol against r²SCAN": {"on_each_member's_sign": {"agree": 6, "disagree": 0}, "on_each_pair's_order": {"agree": 12, "disagree": 0, "too_close_to_tell": 3}, "mean_difference": -0.02, "mean_absolute_difference_as_percent_of_the_mean_size": 0.0, "mean_absolute_difference_in_changes_between_members_as_percent_of_their_mean_size": 4.6}}}, {"quantity": "shift from free H2O2's O bonded to H and O, in eV", "methods_and_checks": ["Plane-wave PAW DFT in VASP 6.6.1, as the difference of total energies with and without a core hole, corrected on a surface for the hole's periodic images. Each functional takes the same structure, which r²SCAN+rVV10 in our DFT code relaxed, mostly from a learned potential's proposal. Each element's binding energies are tied to one measured line, so the functionals' agreement on their size shows little, and it's their changes between members that test them. The runs have a frozen core, and on our test molecules r²SCAN's 2p shifts of Al, Si, P and S were on average 6 to 7% larger than all-electron PySCF's, by up to 0.6 eV, and some metals' were off by as large a share or more. A small shift whose initial- and final-state parts nearly cancel can be off by a larger one. A member with unlike atoms of an element gives the sort that its note names. Unless the quantity names an element, that atom can be of another element from one member to the next, as the one that binds comes first. Outside metals each face has its own zero, its vacuum level, so a change of binding energy between faces includes that of their potentials, and spectra wouldn't show it as it stands. Members can differ in their site and coverage, and their own records have the known errors."], "members": [{"member": "bare Si(100), with buckled dimers (p(2×2))", "note": "1s of O in OH, bonded to H, and to Si of the surface; counted from free H2O2's O bonded to H and O", "r²SCAN": -3.81, "HSE06": -3.91, "PBEsol": -3.96}, {"member": "Si(100)-(2×1), with one Cl on each dimer atom", "note": "1s of O, bonded to 2 Si of the surface; counted from free H2O2's O bonded to H and O", "r²SCAN": -3.86, "HSE06": -3.92, "PBEsol": -3.99}, {"member": "Si(100)-(2×1), with one F on each dimer atom", "note": "1s of O in OH, bonded to H, and to Si of the surface; the mean of 1 at -3.04 and 1 at -1.61 in r²SCAN; counted from free H2O2's O bonded to H and O", "r²SCAN": -2.32, "HSE06": -2.33, "PBEsol": -2.49}, {"member": "Si(100)-(2×1), with one H on each dimer atom", "note": "1s of O, bonded to 2 Si of the surface; counted from free H2O2's O bonded to H and O", "r²SCAN": -4.69, "HSE06": -4.79, "PBEsol": -4.74}, {"member": "Si(100)-(2×1), with one NH₂ and one H on each dimer, and every NH₂ on the same side of the row", "note": "1s of O, bonded to 2 Si of the surface; counted from free H2O2's O bonded to H and O", "r²SCAN": -5.35, "HSE06": -5.43, "PBEsol": -5.42}, {"member": "Si(100)-(2×1), with one OH and one H on each dimer, and every OH on the same side of the row", "note": "1s of O in OH, bonded to H, and to Si of the surface; the mean of 1 at -4.26 and 1 at -3.62 in r²SCAN; counted from free H2O2's O bonded to H and O", "r²SCAN": -3.94, "HSE06": -4.01, "PBEsol": -4.06}], "agreement": {"margin": 0.1, "all methods": {"on_each_member's_sign": {"agree": 6, "disagree": 0}, "on_each_pair's_order": {"agree": 12, "disagree": 0, "too_close_to_tell": 3}}, "HSE06 against r²SCAN": {"on_each_member's_sign": {"agree": 6, "disagree": 0}, "on_each_pair's_order": {"agree": 12, "disagree": 0, "too_close_to_tell": 3}, "mean_difference": -0.07, "mean_absolute_difference_as_percent_of_the_mean_size": 1.8, "mean_absolute_difference_in_changes_between_members_as_percent_of_their_mean_size": 3.2}, "PBEsol against r²SCAN": {"on_each_member's_sign": {"agree": 6, "disagree": 0}, "on_each_pair's_order": {"agree": 12, "disagree": 0, "too_close_to_tell": 3}, "mean_difference": -0.115, "mean_absolute_difference_as_percent_of_the_mean_size": 2.9, "mean_absolute_difference_in_changes_between_members_as_percent_of_their_mean_size": 4.8}}}, {"quantity": "shift from the substrate's own line, of a surface atom that the species has changed, in eV", "methods_and_checks": ["Plane-wave PAW DFT in VASP 6.6.1, as the difference of total energies with and without a core hole, corrected on a surface for the hole's periodic images. Each functional takes the same structure, which r²SCAN+rVV10 in our DFT code relaxed, mostly from a learned potential's proposal. Each element's binding energies are tied to one measured line, so the functionals' agreement on their size shows little, and it's their changes between members that test them. The runs have a frozen core, and on our test molecules r²SCAN's 2p shifts of Al, Si, P and S were on average 6 to 7% larger than all-electron PySCF's, by up to 0.6 eV, and some metals' were off by as large a share or more. A small shift whose initial- and final-state parts nearly cancel can be off by a larger one. A member with unlike atoms of an element gives the sort that its note names. Unless the quantity names an element, that atom can be of another element from one member to the next, as the one that binds comes first. Outside metals each face has its own zero, its vacuum level, so a change of binding energy between faces includes that of their potentials, and spectra wouldn't show it as it stands. Members can differ in their site and coverage, and their own records have the known errors."], "members": [{"member": "bare Si(100), with buckled dimers (p(2×2))", "note": "2p3/2 of surface Si bonded to 3 Si, and to O of the species", "r²SCAN": 0.69, "HSE06": 0.69, "PBEsol": 0.62}, {"member": "Si(100)-(2×1), with one Cl on each dimer atom", "note": "2p3/2 of surface Si bonded to Cl and 2 Si, and to O of the species", "r²SCAN": 1.67, "HSE06": 1.64, "PBEsol": 1.49}, {"member": "Si(100)-(2×1), with one F on each dimer atom", "note": "2p3/2 of surface Si bonded to F and 2 Si, and to O of the species; the mean of 1 at 1.78 and 1 at 2.18 in r²SCAN", "r²SCAN": 1.98, "HSE06": 1.95, "PBEsol": 1.77}, {"member": "Si(100)-(2×1), with one H on each dimer atom", "note": "2p3/2 of surface Si bonded to H and 2 Si, and to O of the species", "r²SCAN": 1.25, "HSE06": 1.22, "PBEsol": 1.1}, {"member": "Si(100)-(2×1), with one NH₂ and one H on each dimer, and every NH₂ on the same side of the row", "note": "2p3/2 of surface Si bonded to H and 2 Si, and to O of the species", "r²SCAN": 1.32, "HSE06": 1.28, "PBEsol": 1.16}, {"member": "Si(100)-(2×1), with one OH and one H on each dimer, and every OH on the same side of the row", "note": "2p3/2 of surface Si bonded to O and Si, and to 2 O of the species", "r²SCAN": 2.68, "HSE06": 2.62, "PBEsol": 2.41}], "agreement": {"margin": 0.1, "all methods": {"on_each_member's_sign": {"agree": 6, "disagree": 0}, "on_each_pair's_order": {"agree": 14, "disagree": 0, "too_close_to_tell": 1}}, "HSE06 against r²SCAN": {"on_each_member's_sign": {"agree": 6, "disagree": 0}, "on_each_pair's_order": {"agree": 14, "disagree": 0, "too_close_to_tell": 1}, "mean_difference": -0.0317, "mean_absolute_difference_as_percent_of_the_mean_size": 2.0, "mean_absolute_difference_in_changes_between_members_as_percent_of_their_mean_size": 2.6}, "PBEsol against r²SCAN": {"on_each_member's_sign": {"agree": 6, "disagree": 0}, "on_each_pair's_order": {"agree": 14, "disagree": 0, "too_close_to_tell": 1}, "mean_difference": -0.173, "mean_absolute_difference_as_percent_of_the_mean_size": 10.8, "mean_absolute_difference_in_changes_between_members_as_percent_of_their_mean_size": 9.6}}}]}